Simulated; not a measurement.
{"formula": "HfPd6Au2", "space_group": "P4_2/mnm", "property": "electric field gradients and quadrupole couplings", "method": {"name": "r²SCAN", "program": "our DFT code", "known_error": "These runs use's own PAW data, which differ from the ground state's."}, "notes": ["The gradients are for atoms at rest. Vzz is the tensor's principal value of largest size. A coupling is the size of eQVzz/h, for the isotope's tabulated quadrupole moment Q (Stone, IAEA, INDC(NDS)-0833, 2021). A site's number counts its element's sites in the structure's order.", "Spin–orbit coupling is left out, which can move the gradients at and beside Hf and Au. In our tests it moved some heavy elements' by next to nothing, and Bi's in Bi₂Se₃ by over half."], "caution": "Some of these results are doubtful; see the notes after them.", "structure": {"cell": {"a": 8.366, "c": 4.082}, "sites": [["Hf", "2a", 0, 0, 0], ["Pd", "4f", 0.3401, 0.3401, 0], ["Pd", "8i", 0.0045, 0.3305, 0], ["Au", "4g", 0.3273, 0.6727, 0]], "relaxed_in": "r²SCAN", "starting_structure": "a guess, made by putting other elements into another crystal's structure, and relaxing or resizing it with learned potentials"}, "values": {"sites": {"Hf": {"Vzz_1e21_V_per_m2": 1.4, "asymmetry": 0.02, "isotope": "177Hf", "quadrupole_coupling_size_MHz": 114, "highest_NQR_line_MHz": 24.5}, "Pd1": {"Vzz_1e21_V_per_m2": -5.9, "asymmetry": 0.42, "isotope": "105Pd", "quadrupole_coupling_size_MHz": 94.1, "highest_NQR_line_MHz": 27.3}, "Pd2": {"Vzz_1e21_V_per_m2": 6.55, "asymmetry": 0.14, "isotope": "105Pd", "quadrupole_coupling_size_MHz": 105, "highest_NQR_line_MHz": 31.3}, "Au": {"Vzz_1e21_V_per_m2": -10.4, "asymmetry": 0.01, "Vzz_axis": "at right angles to c", "isotope": "197Au", "quadrupole_coupling_size_MHz": 138, "highest_NQR_line_MHz": 69.0}}}, "ground_state": {"method": "r²SCAN", "program": "our DFT code", "energy_above_hull_meV_per_atom": 0, "magnetic_order": "none"}, "notes_on_the_results": {"notes": ["Among the atoms of Au, Vzz lies along 2 different directions.", "By Löwdin's projections in our DFT code, Au's d orbitals hold 9.64 electrons, and dxy + dx²−y² − (dxz + dyz)/2 − dz² is −0.03, with z along the axis of Vzz. These counts move charge from anions to cations, so they compare only between sites with like neighbours, and to about 0.03 electron. A positive imbalance makes Vzz more positive, but uneven p orbitals, which aren't counted, often outweigh it.", "The gradient at Pd1 and Pd2 is what is left of large parts that cancel. In our repeats of gradients over 0.3 × 10²¹ V/m² that passed our other checks, our DFT code's and VASP's sizes differed by over a quarter at 3 of 36 sites of Pd.", "The gradient at Au is less sure than the known error says. Those of linear gold(I) were 11 to 38% too small, and those of square-planar gold(III) up to 1.9 mm/s off, most of all where the measured one is near zero.", "At Hf, Pd1 and Pd2, a coarser mesh of k-points may change the gradient by up to a quarter, or by 0.04 × 10²¹ V/m² where it is small."]}, "run_times": {"this_property": ["Our DFT code, r²SCAN single point with electric field gradients (18 atoms, 648 k-points): 85 s on 4 vCPUs (Intel Xeon).", "Our DFT code, r²SCAN single point with electric field gradients on a coarser k-mesh as a check (18 atoms, 300 k-points): 62 s on 4 vCPUs (Intel Xeon).", "Our DFT code, r²SCAN single point (18 atoms, 300 k-points): 2.2 min on 4 vCPUs (Intel Xeon).", "Together these used 19 vCPU-minutes."]}}